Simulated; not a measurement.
{"formula": "Ca3V2Si4O14", "space_group": "C2/c", "property": "band gap", "method": {"name": "HSE06, without phonons or spin–orbit coupling", "program": "dft", "known_error": "In our tests on seven magnetic oxides of Ti or V, HSE06's gap was 0.9 to 2.2 eV wider than the measured one."}, "notes": ["The least direct gap is taken within one spin.", "Excitations within a partly filled d shell can absorb light far below this gap.", "Coordinates of k are in the reciprocal axes of the conventional cell.", "The remaining notes are on the crystal's structure and ground state.", "r²SCAN+U can choose the wrong magnetic order, or give one to a crystal that really has none."], "structure": {"cell": {"a": 17.017, "b": 7.638, "c": 10.045, "beta": 124.01}, "sites": [["Ca", "4e", 0, 0.3463, 0.25], ["Ca", "8f", 0.2016, 0.0323, 0.4641], ["V", "4a", 0, 0, 0], ["V", "4e", 0, 0.8009, 0.25], ["Si", "8f", 0.1265, 0.3398, 0.6476], ["Si", "8f", 0.1746, 0.2915, 0.1516], ["O", "8f", 0.0547, 0.4056, 0.6913], ["O", "8f", 0.0724, 0.0291, 0.7266], ["O", "8f", 0.0846, 0.2014, 0.5003], ["O", "8f", 0.098, 0.1695, 0.0047], ["O", "8f", 0.1652, 0.4958, 0.0889], ["O", "8f", 0.1815, 0.2888, 0.3168], ["O", "8f", 0.2235, 0.2734, 0.8192]], "relaxed_in": "r²SCAN+U (U = 1 eV on V)", "starting_structure": "a calculated one from the Materials Project"}, "values": {"band_gap_eV": 3.15, "gap_type": "indirect, but nearly direct", "valence_top_at": "zone-boundary point k = (0.5, 0.5, 0)", "conduction_bottom_at": "Γ", "least_direct_gap_eV": 3.17, "least_direct_gap_at": "zone-boundary point k = (0.5, 0.5, 0)", "sizes_of_the_largest_moments_within_atomic_spheres_μB": {"V": 1.47}}, "ground_state": {"method": "r²SCAN+U", "program": "dft", "energy_above_hull_meV_per_atom": 44, "band_gap_eV": 1.59, "magnetic_order": "ferrimagnetic"}, "notes_on_the_results": {"notes": ["Both edges belong to the spin of the positive moments.", "The remaining notes are on the crystal's structure and ground state.", "Its opposed V moments are equal, as in an antiferromagnet, and it counts as ferrimagnetic only because no symmetry relates their sites.", "Against the structure on which the magnetic orders were first compared, the lowest one's relaxation shifts atoms by up to 0.05 Å."]}, "run_times": {"this_property": ["HSE06 single point with band energies (46 atoms, 16 k-points, bands at 4 k-points, spin-polarised): 2.7 min on 32 vCPUs (AMD EPYC)."]}}